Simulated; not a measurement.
{"formula": "Hf2TiCu2Zn5", "space_group": "P4/mbm", "property": "magnetic ground state among collinear orders", "method": {"name": "r²SCAN", "program": "dft", "known_error": "On metals with no moment on V to Ni or in an f shell in our tests, it told rightly whether a magnet has a net moment or is an antiferromagnet in 4 of 7, gave moments to 7 of 18 that have no magnetic order, and made weak magnets' moments several times too large. Its competing phases and elements may have used any of our builds. Put on one zero, their energies agreed within 0.13 meV per atom in nine of ten, but about one magnetic run in fifty ended in another state."}, "notes": ["The moments are spins alone, and a site's is that within a sphere whose radius is about 0.4 of its atom's shortest bond.", "The values with spin–orbit coupling rest on a further run, with no atom moved and the spins started along c. All the others leave it out.", "r²SCAN can give a metal moments that are too large, or that the real one lacks, and can choose the wrong order."], "caution": "Some of these results are doubtful; see the notes after them.", "values": {"magnetic_order": "ferromagnetic", "kind_of_order_is_decided_in_this_method": false, "net_moment_μB_per_formula_unit": 1.12, "magnetisation_T": 0.086, "site_moments_μB": {"Hf": 0.04, "Ti": 0.78}, "spin_polarisation_at_fermi_level_percent": -1, "with_spin_orbit": {"sizes_of_spin_moments_μB": {"Ti": 0.78}, "net_spin_moment_μB_per_formula_unit": 1.11}, "without_it_on_the_same_k_points": {"sizes_of_spin_moments_μB": {"Ti": 0.79}, "net_spin_moment_μB_per_formula_unit": 1.11}, "list_of_orders": [{"order": "parallel spins", "energy_meV_per_magnetic_atom": 0}, {"order": "spins opposed in all of the Ti–Ti pairs at 3.99 Å and none at 6.17 Å", "energy_meV_per_magnetic_atom": 5.2}, {"order": "spins opposed in half of the Ti–Ti pairs at 3.99 Å and 1/4 at 6.17 Å", "energy_meV_per_magnetic_atom": 7.6}, {"order": "spins opposed in none of the Ti–Ti pairs at 3.99 Å and all at 6.17 Å", "energy_meV_per_magnetic_atom": 14.8}]}, "structure": {"cell": {"a": 8.725, "c": 3.991}, "sites": [["Hf", "4g", 0.1807, 0.6807, 0], ["Ti", "2a", 0, 0, 0], ["Cu", "4g", 0.3856, 0.8856, 0], ["Zn", "2c", 0, 0.5, 0.5], ["Zn", "8j", 0.0565, 0.209, 0.5]], "relaxed_in": "r²SCAN", "starting_structure": "a calculated one from the Alexandria database"}, "ground_state": {"method": "r²SCAN", "program": "dft", "energy_above_hull_meV_per_atom": 30}, "notes_on_the_results": {"notes": ["By their coarse meshes of k-points, the list's energies can be several meV off.", "The polarisation is averaged over about 0.1 eV, and is negative since it favours the minority spin.", "The magnetic order is undecided, since the lowest states are too close to rank with confidence. One of them has opposed spins and no net moment, and the values are for another.", "This is the lowest state found from eight collinear starts. The list's distances and energies, per Ti, are from rougher runs with fewer k-points, on the structure relaxed from parallel spins. With the two compared states relaxed and with the full k-points, the best other state of short period lies 4.1 meV per Ti higher. An order that turns over less often, as with two layers up and two down, or unevenly, as with one spin in four, lies closer to parallel spins, at +2.8 meV per Ti with the full k-points, but isn't counted as the best other state. The list leaves out further states, from +15.3 up."]}}